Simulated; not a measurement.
{"material": "In₀.₃₁₂₅Al₀.₆₈₇₅P/Si₀.₁₂₅Ge₀.₈₇₅ on Ge(110)", "family": "junctions between semiconductors of different families", "design": {"substrate": "Ge", "face": "110", "first": "In0.3125Al0.6875P", "second": "Si0.125Ge0.875"}, "junction": "In₀.₃₁₂₅Al₀.₆₈₇₅P/Si₀.₁₂₅Ge₀.₈₇₅ on Ge(110)", "substrate": "Ge", "face": "110", "method": "VASP. Each layer is strained to the substrate's lattice and relaxed in r²SCAN+rVV10. Its band edges are HSE06's, plus the shift that spin–orbit coupling gives the valence edge in r²SCAN. A superlattice of the two, relaxed in r²SCAN, lines them up. An alloy's conduction edge is the centre of its lowest unfolded valley. Its valence edge comes from the centre of its cell's three top levels, split again by the standard three-band formula, with its parents' calculated splitting under this strain and the cell's own strength of spin–orbit coupling.", "check_against_measurements": {"summary": "Against 14 measured junctions between families, the barrier for holes missed by 0.38 eV on average and by up to 0.75. Ten have germanium or its tin alloy as one side, six of them from one laboratory, and all ten steps came out too large in size. Only two join a III–V to a II–VI, and both came out about 0.2 eV too small. The other two, with silicon and copper chloride, came out 0.6 eV too small, and silicon-rich layers were left out of these rules after that was seen. Ten were measured on (001), where the offset depends on the interface's make-up, and all were calculated on (110). Barriers for electrons missed by 0.34 on average, their changes were no better than predicting none, and the gaps weren't scored.", "properties": {"barrier for holes": {"bar": "missed, with values 0.38 eV off on average against a bar of 0.34, though its error in a change is 0.17 where predicting no change has 0.49", "least_change_taken_as_resolved": "0.65 eV"}}, "failed": {"barrier for electrons": "an error in a change of 0.34 eV, against a bar of 0.17 and 0.33 for predicting no change"}}, "limits": "The atoms are at rest and the interfaces abrupt. Each layer is taken as coherent and uniform, whether or not it could be grown so. This method's gaps are mostly too small, by up to about 0.3 eV in cubic III–V compounds, 0.5 in cubic II–VI ones and 0.9 in ZnO, so it can close a narrow gap that is really open. Real interfaces between families mix and dope each other, which is left out. Against the centre of the top levels in cells of 256 atoms, in r²SCAN without spin–orbit coupling, an alloy's valence edge was mostly within 0.04 eV, but up to 0.12 too low in alloys of very unlike anions, whose highest, partly localised level lay up to 0.18 above it. The small cell also mixes the valleys, so the conduction edge can lie 0.3 eV above the cell's lowest level, and is then uncertain by about 0.1.", "definition": "A barrier is the step in energy that a carrier meets in passing from the first layer into the second, as the mean of the superlattice's two interfaces. For electrons it is the second layer's conduction edge less the first's, and for holes the first layer's valence edge less the second's.", "barriers_eV": {"HSE06": {"electrons": -0.055, "holes": -1.289}, "HSE06 with spin–orbit coupling": {"electrons": -0.055, "holes": -1.351}}, "alignment_as_calculated": "of type I, with both carriers in the second layer, though its smaller barrier is near enough to zero for the method's error to change the type", "first_layer": {"material": "In0.3125Al0.6875P", "cell": "one special quasirandom structure of 32 atoms", "unstrained_a_by_Vegards_law_A": 5.595, "mean_strain_in_plane_percent": 0.98, "strain_along_growth_axis_percent": -0.75, "mean_tensile_stress_in_plane_GPa": 1.8, "mean_bond_lengths_A": {"Al–P": 2.39, "In–P": 2.532}, "band_gap_eV": {"HSE06": 2.181, "HSE06 with spin–orbit coupling": 2.173}, "HSE06_valleys_above_conduction_edge_eV": {"X": [0.03, 0.03, 0.0], "Δ": [0.15, 0.15, 0.12], "L": [0.69, 0.66, 0.82, 0.8], "Γ": [0.73]}, "splitting_of_top_two_valence_bands_from_its_parents_under_this_strain_eV": 0.093, "small_cells_own_highest_level_above_the_valence_edge_eV": 0.037, "structure_before_relaxing": {"cell_A": [[7.99, 0.0, 0.0], [0.0, 11.3, 0.0], [0.0, 0.0, 7.866]], "symbols": ["In", "P", "Al", "P", "In", "P", "In", "P", "Al", "P", "In", "P", "Al", "P", "Al", "P", "In", "P", "Al", "P", "Al", "P", "Al", "P", "Al", "P", "Al", "P", "Al", "P", "Al", "P"], "positions_A": [[0.0, 0.0, 0.983], [0.0, 1.412, 2.95], [1.998, 2.825, 2.95], [1.998, 4.238, 0.983], [0.0, 0.0, 4.916], [0.0, 1.412, 6.883], [1.998, 2.825, 6.883], [1.998, 4.238, 4.916], [0.0, 5.65, 0.983], [0.0, 7.062, 2.95], [1.998, 8.475, 2.95], [1.998, 9.888, 0.983], [0.0, 5.65, 4.916], [0.0, 7.062, 6.883], [1.998, 8.475, 6.883], [1.998, 9.888, 4.916], [3.995, 0.0, 0.983], [3.995, 1.412, 2.95], [5.993, 2.825, 2.95], [5.993, 4.238, 0.983], [3.995, 0.0, 4.916], [3.995, 1.412, 6.883], [5.993, 2.825, 6.883], [5.993, 4.238, 4.916], [3.995, 5.65, 0.983], [3.995, 7.062, 2.95], [5.993, 8.475, 2.95], [5.993, 9.888, 0.983], [3.995, 5.65, 4.916], [3.995, 7.062, 6.883], [5.993, 8.475, 6.883], [5.993, 9.888, 4.916]]}, "structure_after_relaxing": {"cell_A": [[7.99, 0.0, 0.0], [0.0, 11.3, 0.0], [0.0, 0.0, 7.853]], "symbols": ["In", "P", "Al", "P", "In", "P", "In", "P", "Al", "P", "In", "P", "Al", "P", "Al", "P", "In", "P", "Al", "P", "Al", "P", "Al", "P", "Al", "P", "Al", "P", "Al", "P", "Al", "P"], "positions_A": [[-0.036, -0.01, 0.992], [0.004, 1.603, 2.947], [2.014, 2.904, 2.96], [2.006, 4.359, 1.076], [-0.032, -0.013, 4.9], [-0.107, 1.532, 6.873], [2.02, 2.893, 6.858], [2.0, 4.38, 4.813], [-0.032, 5.645, 0.978], [-0.11, 6.978, 2.956], [2.012, 8.385, 2.966], [1.995, 9.802, 0.886], [-0.03, 5.644, 4.911], [0.0, 7.043, 6.857], [2.013, 8.401, 6.85], [2.098, 9.895, 5.003], [4.029, -0.009, 0.99], [3.996, 1.512, 3.042], [5.978, 2.893, 2.961], [5.978, 4.25, 0.97], [4.027, -0.003, 4.904], [4.109, 1.44, 6.775], [5.976, 2.891, 6.858], [5.991, 4.27, 4.921], [4.022, 5.641, 0.978], [4.107, 6.955, 2.946], [5.977, 8.39, 2.962], [5.992, 9.691, 0.992], [4.025, 5.643, 4.911], [3.994, 7.021, 6.869], [5.977, 8.389, 6.853], [5.892, 9.784, 4.896]]}}, "second_layer": {"material": "Si0.125Ge0.875", "cell": "one special quasirandom structure of 32 atoms", "unstrained_a_by_Vegards_law_A": 5.623, "mean_strain_in_plane_percent": 0.48, "strain_along_growth_axis_percent": -0.28, "mean_tensile_stress_in_plane_GPa": 0.9, "mean_bond_lengths_A": {"Ge–Ge": 2.45, "Si–Ge": 2.412, "Si–Si": 2.372}, "band_gap_eV": {"HSE06": 0.837, "HSE06 with spin–orbit coupling": 0.767}, "HSE06_valleys_above_conduction_edge_eV": {"L": [0.02, 0.0, 0.09, 0.09], "Δ": [0.16, 0.16, 0.18], "X": [0.32, 0.29, 0.28], "Γ": [0.31]}, "splitting_of_top_two_valence_bands_from_its_parents_under_this_strain_eV": 0.04, "small_cells_own_highest_level_above_the_valence_edge_eV": 0.006, "structure_before_relaxing": {"cell_A": [[7.99, 0.0, 0.0], [0.0, 11.3, 0.0], [0.0, 0.0, 7.929]], "symbols": ["Si", "Si", "Ge", "Ge", "Ge", "Ge", "Ge", "Si", "Ge", "Ge", "Ge", "Ge", "Ge", "Ge", "Ge", "Si", "Ge", "Ge", "Ge", "Ge", "Ge", "Ge", "Ge", "Ge", "Ge", "Ge", "Ge", "Ge", "Ge", "Ge", "Ge", "Ge"], "positions_A": [[0.0, 0.0, 0.991], [0.0, 1.412, 2.973], [1.998, 2.825, 2.973], [1.998, 4.238, 0.991], [0.0, 0.0, 4.956], [0.0, 1.412, 6.938], [1.998, 2.825, 6.938], [1.998, 4.238, 4.956], [0.0, 5.65, 0.991], [0.0, 7.062, 2.973], [1.998, 8.475, 2.973], [1.998, 9.888, 0.991], [0.0, 5.65, 4.956], [0.0, 7.062, 6.938], [1.998, 8.475, 6.938], [1.998, 9.888, 4.956], [3.995, 0.0, 0.991], [3.995, 1.412, 2.973], [5.993, 2.825, 2.973], [5.993, 4.238, 0.991], [3.995, 0.0, 4.956], [3.995, 1.412, 6.938], [5.993, 2.825, 6.938], [5.993, 4.238, 4.956], [3.995, 5.65, 0.991], [3.995, 7.062, 2.973], [5.993, 8.475, 2.973], [5.993, 9.888, 0.991], [3.995, 5.65, 4.956], [3.995, 7.062, 6.938], [5.993, 8.475, 6.938], [5.993, 9.888, 4.956]]}, "structure_after_relaxing": {"cell_A": [[7.99, 0.0, 0.0], [0.0, 11.3, 0.0], [0.0, 0.0, 7.93]], "symbols": ["Si", "Si", "Ge", "Ge", "Ge", "Ge", "Ge", "Si", "Ge", "Ge", "Ge", "Ge", "Ge", "Ge", "Ge", "Si", "Ge", "Ge", "Ge", "Ge", "Ge", "Ge", "Ge", "Ge", "Ge", "Ge", "Ge", "Ge", "Ge", "Ge", "Ge", "Ge"], "positions_A": [[0.005, 0.026, 1.017], [0.008, 1.393, 2.956], [1.965, 2.816, 2.996], [1.993, 4.234, 0.995], [0.028, -0.003, 4.929], [0.009, 1.393, 6.957], [1.991, 2.84, 6.915], [1.989, 4.227, 4.951], [0.005, 5.654, 0.991], [0.009, 7.066, 2.982], [1.994, 8.502, 2.997], [1.966, 9.92, 0.996], [0.028, 5.624, 4.956], [0.009, 7.066, 6.93], [1.989, 8.508, 6.917], [1.993, 9.896, 4.952], [3.99, 0.004, 0.992], [3.986, 1.416, 2.982], [6.024, 2.786, 2.974], [5.997, 4.233, 0.995], [3.967, -0.025, 4.956], [3.985, 1.416, 6.931], [5.997, 2.809, 6.938], [6.002, 4.227, 4.952], [3.99, 5.648, 0.995], [3.986, 7.071, 2.978], [5.997, 8.472, 2.975], [6.024, 9.919, 0.996], [3.968, 5.618, 4.952], [3.986, 7.072, 6.934], [6.002, 8.478, 6.939], [5.997, 9.896, 4.953]]}}, "superlattice_before_relaxing": {"cell_A": [[7.99, 0.0, 0.0], [0.0, 11.3, 0.0], [0.0, 0.0, 31.567]], "symbols": ["In", "P", "Al", "P", "In", "P", "In", "P", "Al", "P", "In", "P", "Al", "P", "Al", "P", "In", "P", "Al", "P", "Al", "P", "Al", "P", "Al", "P", "Al", "P", "Al", "P", "Al", "P", "In", "P", "Al", "P", "In", "P", "In", "P", "Al", "P", "In", "P", "Al", "P", "Al", "P", "In", "P", "Al", "P", "Al", "P", "Al", "P", "Al", "P", "Al", "P", "Al", "P", "Al", "P", "Si", "Si", "Ge", "Ge", "Ge", "Ge", "Ge", "Si", "Ge", "Ge", "Ge", "Ge", "Ge", "Ge", "Ge", "Si", "Ge", "Ge", "Ge", "Ge", "Ge", "Ge", "Ge", "Ge", "Ge", "Ge", "Ge", "Ge", "Ge", "Ge", "Ge", "Ge", "Si", "Si", "Ge", "Ge", "Ge", "Ge", "Ge", "Si", "Ge", "Ge", "Ge", "Ge", "Ge", "Ge", "Ge", "Si", "Ge", "Ge", "Ge", "Ge", "Ge", "Ge", "Ge", "Ge", "Ge", "Ge", "Ge", "Ge", "Ge", "Ge", "Ge", "Ge"], "positions_A": [[7.954, 11.29, 0.992], [0.004, 1.603, 2.947], [2.014, 2.904, 2.96], [2.006, 4.359, 1.076], [7.959, 11.287, 4.9], [7.883, 1.532, 6.873], [2.02, 2.893, 6.858], [2.0, 4.38, 4.813], [7.958, 5.645, 0.978], [7.88, 6.978, 2.956], [2.012, 8.385, 2.966], [1.995, 9.802, 0.886], [7.96, 5.644, 4.911], [0.0, 7.043, 6.857], [2.013, 8.401, 6.85], [2.098, 9.895, 5.003], [4.029, 11.291, 0.99], [3.996, 1.512, 3.042], [5.978, 2.893, 2.961], [5.978, 4.25, 0.97], [4.027, 11.297, 4.904], [4.109, 1.44, 6.775], [5.976, 2.891, 6.858], [5.991, 4.27, 4.921], [4.022, 5.641, 0.978], [4.107, 6.955, 2.946], [5.977, 8.39, 2.962], [5.992, 9.691, 0.992], [4.025, 5.643, 4.911], [3.994, 7.021, 6.869], [5.977, 8.389, 6.853], [5.892, 9.784, 4.896], [7.954, 11.29, 8.846], [0.004, 1.603, 10.8], [2.014, 2.904, 10.813], [2.006, 4.359, 8.93], [7.959, 11.287, 12.753], [7.883, 1.532, 14.726], [2.02, 2.893, 14.712], [2.0, 4.38, 12.666], [7.958, 5.645, 8.831], [7.88, 6.978, 10.809], [2.012, 8.385, 10.819], [1.995, 9.802, 8.739], [7.96, 5.644, 12.764], [0.0, 7.043, 14.71], [2.013, 8.401, 14.704], [2.098, 9.895, 12.857], [4.029, 11.291, 8.843], [3.996, 1.512, 10.895], [5.978, 2.893, 10.814], [5.978, 4.25, 8.823], [4.027, 11.297, 12.757], [4.109, 1.44, 14.628], [5.976, 2.891, 14.711], [5.991, 4.27, 12.775], [4.022, 5.641, 8.831], [4.107, 6.955, 10.799], [5.977, 8.39, 10.815], [5.992, 9.691, 8.845], [4.025, 5.643, 12.764], [3.994, 7.021, 14.722], [5.977, 8.389, 14.706], [5.892, 9.784, 12.749], [0.005, 0.026, 16.724], [0.008, 1.393, 18.663], [1.965, 2.816, 18.702], [1.993, 4.234, 16.702], [0.028, 11.297, 20.636], [0.009, 1.393, 22.664], [1.991, 2.84, 22.622], [1.989, 4.227, 20.657], [0.005, 5.654, 16.698], [0.009, 7.066, 18.689], [1.994, 8.502, 18.703], [1.966, 9.92, 16.703], [0.028, 5.624, 20.663], [0.009, 7.066, 22.637], [1.989, 8.508, 22.623], [1.993, 9.896, 20.659], [3.99, 0.004, 16.698], [3.986, 1.416, 18.688], [6.024, 2.786, 18.681], [5.997, 4.233, 16.702], [3.967, 11.275, 20.662], [3.985, 1.416, 22.637], [5.997, 2.809, 22.644], [6.002, 4.227, 20.658], [3.99, 5.648, 16.702], [3.986, 7.071, 18.685], [5.997, 8.472, 18.682], [6.024, 9.919, 16.703], [3.968, 5.618, 20.658], [3.986, 7.072, 22.641], [6.002, 8.478, 22.646], [5.997, 9.896, 20.66], [0.005, 0.026, 24.654], [0.008, 1.393, 26.593], [1.965, 2.816, 26.632], [1.993, 4.234, 24.632], [0.028, 11.297, 28.566], [0.009, 1.393, 30.594], [1.991, 2.84, 30.552], [1.989, 4.227, 28.587], [0.005, 5.654, 24.628], [0.009, 7.066, 26.619], [1.994, 8.502, 26.633], [1.966, 9.92, 24.633], [0.028, 5.624, 28.593], [0.009, 7.066, 30.567], [1.989, 8.508, 30.553], [1.993, 9.896, 28.589], [3.99, 0.004, 24.628], [3.986, 1.416, 26.618], [6.024, 2.786, 26.611], [5.997, 4.233, 24.632], [3.967, 11.275, 28.592], [3.985, 1.416, 30.567], [5.997, 2.809, 30.574], [6.002, 4.227, 28.588], [3.99, 5.648, 24.632], [3.986, 7.071, 26.615], [5.997, 8.472, 26.612], [6.024, 9.919, 24.633], [3.968, 5.618, 28.588], [3.986, 7.072, 30.571], [6.002, 8.478, 30.576], [5.997, 9.896, 28.59]]}, "superlattice_after_relaxing": {"cell_A": [[7.99, 0.0, 0.0], [0.0, 11.3, 0.0], [0.0, 0.0, 31.567]], "symbols": ["In", "P", "Al", "P", "In", "P", "In", "P", "Al", "P", "In", "P", "Al", "P", "Al", "P", "In", "P", "Al", "P", "Al", "P", "Al", "P", "Al", "P", "Al", "P", "Al", "P", "Al", "P", "In", "P", "Al", "P", "In", "P", "In", "P", "Al", "P", "In", "P", "Al", "P", "Al", "P", "In", "P", "Al", "P", "Al", "P", "Al", "P", "Al", "P", "Al", "P", "Al", "P", "Al", "P", "Si", "Si", "Ge", "Ge", "Ge", "Ge", "Ge", "Si", "Ge", "Ge", "Ge", "Ge", "Ge", "Ge", "Ge", "Si", "Ge", "Ge", "Ge", "Ge", "Ge", "Ge", "Ge", "Ge", "Ge", "Ge", "Ge", "Ge", "Ge", "Ge", "Ge", "Ge", "Si", "Si", "Ge", "Ge", "Ge", "Ge", "Ge", "Si", "Ge", "Ge", "Ge", "Ge", "Ge", "Ge", "Ge", "Si", "Ge", "Ge", "Ge", "Ge", "Ge", "Ge", "Ge", "Ge", "Ge", "Ge", "Ge", "Ge", "Ge", "Ge", "Ge", "Ge"], "positions_A": [[7.965, 11.257, 0.941], [0.0, 1.48, 2.975], [2.014, 2.758, 2.958], [2.003, 4.178, 1.017], [7.958, 11.153, 4.918], [7.884, 1.399, 6.899], [2.021, 2.761, 6.843], [1.998, 4.263, 4.796], [7.976, 5.522, 1.046], [7.884, 6.854, 3.008], [2.016, 8.253, 2.961], [1.999, 9.748, 0.931], [7.961, 5.523, 4.951], [0.003, 6.926, 6.884], [2.014, 8.282, 6.859], [2.099, 9.765, 5.004], [4.018, 11.265, 1.005], [3.996, 1.398, 3.112], [5.979, 2.757, 2.997], [5.986, 4.149, 1.018], [4.028, 11.166, 4.94], [4.112, 1.312, 6.807], [5.979, 2.761, 6.869], [5.993, 4.152, 4.942], [4.008, 5.521, 1.012], [4.105, 6.819, 2.984], [5.975, 8.259, 2.967], [5.99, 9.66, 1.055], [4.025, 5.518, 4.947], [3.992, 6.901, 6.896], [5.977, 8.265, 6.856], [5.89, 9.654, 4.9], [7.956, 11.175, 8.892], [0.003, 1.492, 10.858], [2.013, 2.796, 10.814], [2.005, 4.23, 8.918], [7.959, 11.167, 12.814], [7.9, 1.351, 14.868], [2.031, 2.77, 14.739], [1.999, 4.249, 12.675], [7.961, 5.517, 8.841], [7.88, 6.845, 10.816], [2.013, 8.249, 10.81], [1.995, 9.685, 8.746], [7.962, 5.514, 12.771], [-0.001, 7.023, 14.644], [2.006, 8.383, 14.713], [2.1, 9.791, 12.818], [4.028, 11.173, 8.88], [3.995, 1.413, 10.923], [5.98, 2.782, 10.812], [5.981, 4.127, 8.824], [4.027, 11.175, 12.761], [4.097, 1.272, 14.679], [5.973, 2.74, 14.712], [5.995, 4.13, 12.78], [4.021, 5.511, 8.846], [4.108, 6.819, 10.818], [5.978, 8.256, 10.787], [5.992, 9.573, 8.837], [4.025, 5.514, 12.792], [3.997, 7.005, 14.693], [5.984, 8.386, 14.669], [5.89, 9.686, 12.677], [-0.016, 0.079, 16.748], [0.005, 1.514, 18.642], [1.961, 2.945, 18.723], [2.0, 4.379, 16.748], [0.03, 11.43, 20.618], [0.009, 1.528, 22.637], [1.992, 2.973, 22.64], [1.99, 4.344, 20.674], [-0.022, 5.755, 16.667], [0.003, 7.205, 18.652], [1.987, 8.65, 18.699], [1.947, 9.963, 16.635], [0.029, 5.741, 20.621], [0.009, 7.186, 22.604], [1.988, 8.632, 22.616], [1.99, 10.026, 20.658], [4.009, 0.025, 16.684], [3.989, 1.542, 18.624], [6.028, 2.922, 18.662], [5.985, 4.295, 16.633], [3.964, 11.409, 20.619], [3.985, 1.548, 22.602], [5.997, 2.942, 22.64], [5.998, 4.349, 20.648], [4.014, 5.755, 16.716], [3.988, 7.229, 18.667], [6.0, 8.614, 18.689], [6.041, 9.931, 16.635], [3.964, 5.74, 20.624], [3.985, 7.193, 22.613], [6.0, 8.603, 22.645], [5.998, 10.034, 20.664], [0.003, 0.154, 24.61], [0.007, 1.506, 26.542], [1.964, 2.925, 26.648], [1.994, 4.362, 24.653], [0.029, 11.422, 28.505], [0.005, 1.548, 30.48], [1.997, 2.972, 30.53], [1.991, 4.379, 28.577], [0.003, 5.785, 24.612], [0.008, 7.206, 26.601], [1.993, 8.641, 26.63], [1.964, 10.05, 24.622], [0.031, 5.77, 28.573], [0.015, 7.056, 30.647], [1.993, 8.508, 30.512], [1.991, 10.011, 28.607], [3.991, 0.129, 24.589], [3.987, 1.524, 26.587], [6.024, 2.9, 26.62], [5.996, 4.358, 24.639], [3.965, 11.4, 28.573], [3.989, 1.548, 30.531], [5.993, 2.939, 30.536], [5.998, 4.39, 28.573], [3.991, 5.779, 24.615], [3.986, 7.215, 26.589], [5.997, 8.613, 26.636], [6.025, 10.045, 24.637], [3.963, 5.763, 28.55], [3.98, 7.062, 30.621], [5.996, 8.467, 30.584], [5.999, 10.013, 28.652]]}, "run_times": ["r²SCAN+rVV10 relaxation of a strained layer in VASP, 2 runs (32 atoms): 1,006 to 2,198 s each on 16 vCPUs (AMD EPYC, Intel Xeon).", "r²SCAN and HSE06 levels of a strained layer in VASP, 2 runs (32 atoms): 638 to 4,660 s each on 16 vCPUs (AMD EPYC, Intel Xeon).", "r²SCAN levels of a strained layer, without and with spin–orbit coupling, in VASP, 2 runs (32 atoms): 507 to 1,088 s each on 16 vCPUs (AMD EPYC).", "r²SCAN relaxation of the superlattice in VASP (128 atoms): 2,228 s on 60 vCPUs (AMD EPYC)."]}